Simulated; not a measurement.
{"formula": "Tl2Ba3UO9", "space_group": "P-3m1", "property": "refractive index and optical absorption", "method": {"name": "r²SCAN by independent particles, moved to HSE06's gap, without excitons, local fields, phonons or spin–orbit coupling", "program": "dft", "known_error": "In our tests on 54 crystals with direct gaps over 1.2 eV, it missed the refractive index measured below the gap by 3% on average, while Abbe numbers were about a quarter too high, and absorption near the edge was often only half the measured."}, "notes": ["With an empty 5f shell, the real absorption can begin far under HSE06's gap. UO₃'s begins about 1 eV under it (Wei et al., Chem. Sci. 16, 6744, 2025), and uranyl salts absorb from 2.5 eV (Skrodzki et al., Sci. Rep. 8, 11629, 2018), though our HSE06 gives UO₂F₂ a gap of 5.0 eV. If p, d or f levels of Tl and uranium form a band edge, spin–orbit coupling mixes them, which can brighten a weak or forbidden transition, though not one that parity forbids, and can shrink the spread between polarisations. r²SCAN misplaces the f levels of uranium, so the transitions from or to them are unreliable.", "The onsets share the error of HSE06's gap. In our three tests on gaps that end in an empty f level, HSE06 without spin–orbit coupling lay 0 to 1.1 eV above the measured optical gap.", "The remaining notes are on the crystal's structure and ground state.", "Where empty 5f levels set the gap, that in r²SCAN can be far narrower than a hybrid functional's, and we haven't tested it against measurement.", "With spin–orbit coupling a gap in r²SCAN is usually too narrow, so it needn't be nearer the real one than the gap without."], "caution": "Some of these results are doubtful; see the notes after them.", "structure": {"cell": {"a": 6.141, "c": 7.57}, "sites": [["Ba", "1a", 0, 0, 0], ["Ba", "2d", "1/3", "2/3", 0.292], ["Tl", "2d", "1/3", "2/3", 0.8305], ["U", "1b", 0, 0, 0.5], ["O", "3e", 0.5, 0, 0], ["O", "6i", 0.1576, 0.8424, 0.6604]], "relaxed_in": "r²SCAN", "starting_structure": "a guess, made by putting other elements into a known structure and scaling its cell"}, "values": {"refractive_index_at_long_wavelengths": 2.18, "electronic_permittivity": 4.77, "refractive_index_at_589_nm": 2.3, "refractive_index_at_589_nm_by_polarisation": {"across c": 2.32, "along c": 2.26}, "birefringence_at_long_wavelengths": 0.011, "birefringence_at_589_nm": 0.052, "abbe_number": null, "onset_of_direct_absorption_at_1_per_μm_eV": 2.76, "onset_above_band_gap_eV": 0.46, "onset_of_direct_absorption_at_10_per_μm_eV": 3.56, "direct_absorption_at_589_nm_per_μm": 0, "efficiency_of_an_ideal_solar_cell_0.5_μm_thick_by_direct_absorption_percent": 6.4}, "ground_state": {"method": "r²SCAN", "program": "dft", "energy_above_hull_meV_per_atom": 26, "magnetic_order": "none"}, "notes_on_the_results": {"notes": ["Every transition is moved up by 0.98 eV, which makes the least direct gap 2.59 eV, as in HSE06. The band gap in HSE06 is 2.30 eV, and without phonons nothing is absorbed between the two.", "The transition across r²SCAN's least direct gap, at Γ, is forbidden or nearly so: its Kane energy 2|p|²/m is under 0.01 eV. The first transition at that point whose mean Kane energy is 1 eV or more lies 0.34 eV higher.", "Some polarisation reaches 1 per μm at 2.76 eV, and at 3.51 eV all of them do, a spread of 0.76 eV. By axis, it is first reached at 2.76 eV across c and 3.51 eV along c.", "Up to 10 eV, the mean ε₂, smoothed by 0.1 eV, has peaks of 1.3 at 3.0 eV, 5.5 at 5.0 eV, 5.4 at 6.4 eV and 4.8 at 7.0 eV.", "The mean index rises by 0.1324 from 656 to 486 nm, for an Abbe number of 9.8, which doesn't count, since the crystal absorbs at or near those wavelengths.", "Sunlight (AM1.5G) offers 8.9 mA/cm² above the band gap of 2.30 eV, of which a film 500 nm thick on a mirror, with no reflection at its front, absorbs 3.5 by direct transitions. With only the radiative loss of a perfect absorber with that gap, a film's efficiency would be 6.4%.", "Spin–orbit coupling, which is left out, narrows the least direct gap by 0.06 eV, and may move the onsets by as much."]}, "run_times": {"this_property": ["HSE06 single point with band energies (15 atoms, 36 k-points, bands at 3 k-points): 77 s on 16 vCPUs (Intel Xeon).", "r²SCAN single point with independent-particle optics (15 atoms, 100 k-points, 140 bands, k·p interpolation between the k-points): 1.7 min on 4 vCPUs (Intel Xeon).", "r²SCAN single point with independent-particle optics (15 atoms, 100 k-points, 1 k-point for the optics, 50 empty bands): 24 s on 4 vCPUs (Intel Xeon).", "Together these used 29 vCPU-minutes."]}}